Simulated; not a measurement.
{"material": "amorphous Si₈₀B₂₀ oxynitride with 69% N", "nominal_atomic_percent": {"B": 8.29, "N": 40.4, "O": 18.15, "Si": 33.16}, "how_its_cells_were_made": "The learned potential PET-MAD-S 1.6 cooled 6 melts of about 99 atoms (starting temperature 3900 to 4300 K) at 110 to 120 K/ps, with its pressure corrected to DFT's, to 45% of their starting temperature, and then to 300 K in a few ps. VASP, in r²SCAN+rVV10 without spin, then relaxed each glass's atoms and volume at 0 K. Springs kept the hot anions from pairing. So fast a quench leaves more disorder than a real glass has, and the composition may really crystallise or unmix.", "caution": "Some of these results are doubtful; see the notes after them.", "cell": "Number 1 of 6. One cell's values scatter about the glass's.", "atoms_in_the_cell": {"B": 8, "N": 40, "O": 18, "Si": 33}, "structure": {"method": "A learned potential's quench, last relaxed in r²SCAN+rVV10 by our DFT code.", "cubic_cell_side_angstrom": 10.349, "positions_angstrom": {"B": [[3.47, 10.02, 6.75], [1.71, 4.92, 2.07], [0.76, 2.74, 7.8], [8.76, 0.37, 8.5], [8.85, 2.46, 4.53], [7.91, 4.48, 1.3], [2.08, 7.18, 2.71], [2.1, 2.82, 3.39]], "N": [[5.54, 1.63, 2.22], [10.29, 1.75, 1.0], [7.27, 6.87, 2.87], [0.92, 2.39, 6.58], [2.1, 10.2, 6.22], [4.29, 9.31, 5.84], [4.66, 4.39, 1.15], [5.93, 9.29, 3.01], [3.13, 8.31, 3.06], [1.68, 7.77, 7.5], [1.11, 5.17, 0.8], [9.06, 3.79, 0.87], [8.66, 7.62, 7.88], [5.07, 5.69, 8.95], [10.04, 5.82, 9.3], [8.95, 7.52, 0.81], [1.13, 7.9, 10.24], [1.19, 3.75, 2.76], [0.64, 7.17, 2.43], [4.25, 9.78, 0.76], [0.55, 3.19, 9.07], [7.11, 5.41, 0.55], [6.11, 1.87, 7.36], [9.36, 9.72, 9.41], [5.07, 7.07, 1.52], [6.72, 7.97, 10.03], [2.33, 5.57, 8.73], [0.05, 9.73, 1.68], [3.88, 0.32, 8.07], [8.16, 0.05, 7.2], [4.83, 7.09, 5.16], [9.98, 8.89, 5.71], [2.7, 5.87, 2.6], [7.2, 8.43, 5.46], [8.12, 2.76, 5.66], [9.47, 2.07, 3.41], [8.51, 1.77, 8.99], [3.33, 5.3, 6.4], [3.73, 8.09, 9.24], [5.24, 5.02, 3.72]], "O": [[3.61, 1.97, 6.03], [1.85, 10.28, 9.73], [6.81, 0.81, 4.71], [3.89, 2.02, 0.49], [6.35, 3.33, 9.63], [0.31, 5.73, 6.61], [8.71, 8.88, 3.36], [3.42, 3.01, 3.11], [5.85, 7.96, 7.65], [2.05, 7.48, 5.23], [7.85, 0.58, 2.12], [1.77, 1.75, 4.15], [6.16, 0.81, 9.9], [5.87, 4.57, 6.27], [7.84, 5.33, 4.9], [3.93, 3.28, 8.27], [7.63, 4.23, 2.63], [8.32, 4.88, 7.43]], "Si": [[6.8, 1.97, 8.96], [8.57, 8.78, 6.53], [4.39, 5.67, 2.28], [1.13, 8.82, 6.26], [9.75, 8.29, 2.28], [1.86, 6.31, 6.59], [4.55, 8.63, 2.04], [0.16, 6.63, 0.57], [8.4, 8.21, 9.53], [5.06, 0.89, 0.74], [3.53, 8.14, 4.72], [9.46, 0.73, 2.09], [7.27, 1.26, 6.23], [4.38, 2.86, 1.83], [9.57, 2.6, 10.05], [4.75, 5.4, 5.34], [4.36, 1.89, 7.48], [7.22, 8.32, 3.75], [6.89, 7.0, 1.14], [6.51, 0.57, 3.1], [9.44, 6.08, 7.76], [2.03, 1.49, 5.74], [1.0, 4.79, 9.52], [5.74, 4.71, 10.19], [5.32, 7.44, 9.08], [5.64, 8.25, 6.11], [7.51, 4.37, 6.15], [10.1, 3.09, 2.1], [0.53, 9.53, 0.0], [6.94, 5.37, 3.55], [3.78, 4.9, 8.07], [2.21, 7.35, 9.04], [3.42, 9.78, 9.54]]}}, "density": {"method": "The volume that VASP's r²SCAN+rVV10 gave after the learned potential's quench.", "known_error": "It was 4% from the measured density (root mean square) in 45 oxide glasses and dense films.", "g_per_cm3": 2.79}, "thermal_conductivity": {"method": "Calculated by the harmonic theory of Allen and Feldman, in r²SCAN+rVV10 without spin, by our plane-wave PAW DFT code. That relaxed the cell's atoms again at its volume, to 0.003 eV/Å, and found its force constants by perturbation theory, at 500 eV and Γ. They were interpolated to 4×4×4 wavevectors, with the long-ranged forces of the Born charges. A mode's diffusivity sums its couplings to the others by the heat flux, and we gave that sum's delta function a Gaussian's standard deviation of 1.9 meV, which is four spacings of the lower half of the modes. The modes have Bose–Einstein statistics, and the structure is frozen at every temperature. Anharmonicity, the long free paths of sound waves, any electrons' heat and a film's interfaces are left out.", "known_error": "It usually reads low, and it failed its check on films. For about 55 bulk oxide glasses at room temperature, it gave a median 0.8 of the measured value, and 0.65 to 1.1 for eight in ten. About a quarter of those were measured as diffusivities, which we multiplied by our own heat capacities. For 19 oxide and nitride films the median was 0.8 too, but that range was 0.5 to 1.6, and it predicted the changes between one laboratory's films no better than assuming none. In–Zn and In–Ga–Zn oxides read 0.45 to 0.75, and no oxide of Hf or Zr could be checked. Other temperatures are nearly unchecked, and the cold values can be much lower still, as Si₃N₄'s was at 100 K.", "at_300_k_w_per_m_k": 1.17, "along_x_y_and_z_at_300_k_w_per_m_k": [1.2, 1.14, 1.17], "by_temperature_w_per_m_k": {"100 K": 0.424, "150 K": 0.685, "200 K": 0.892, "250 K": 1.05, "300 K": 1.17, "400 K": 1.34, "500 K": 1.44, "600 K": 1.51}}, "dielectric_response": {"method": "Perturbation theory in r²SCAN+rVV10 by our DFT code, on a shifted 2×2×2 mesh, with the ions' part from the harmonic modes at Γ. One soft mode can dominate that part in a cell.", "known_error": "These weren't themselves checked against measurements. In 356 oxide cells both constants were a median 2% above those of a method in VASP, whose static constant erred by about 25% against measured oxides. That one was 1.6 to 1.8 times too high for five of nine films with much La or Zr, and only 0.4 to 0.6 of the four highest measured constants, those of Nb₂O₅, SrTa₂O₆, LaLuO₃ and a bismuth borate.", "electronic_dielectric_constant": 3.49, "static_dielectric_constant": 7.5, "mean_born_charges_e": {"B": 2.11, "N": -2.28, "O": -1.92, "Si": 3.3}}, "notes_on_the_results": {"caution": ["In this cell, as last relaxed in r²SCAN+rVV10 by our DFT code, boron has only two neighbours within 2 Å at 2 of 8 sites. The learned potential's fast quench often leaves such atoms, which a real glass needn't have. In r²SCAN+rVV10, cells with them typically have a harmonic mode at 1,800 to 2,100 cm⁻¹, which cells without them lack."]}, "run_times": ["r²SCAN+rVV10 relaxation, perturbation theory with a field and Allen–Feldman sums in our DFT code (99 atoms): 340 s on 16 vCPUs (AMD EPYC)."]}